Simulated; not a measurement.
{"formula": "CsLu7S11", "space_group": "Cmce", "property": "relaxed structure and ground state", "method": {"name": "r²SCAN", "program": "VASP 6.6.1", "in_general": "The crystal is relaxed with density functional theory in VASP, a plane-wave PAW code, using r²SCAN, a meta-GGA functional, with spin. DFT starts from a learned potential's guess (PET-MAD or PET-OMat) where that lies near the starting structure, and from the starting structure too where the guess goes far. A few collinear magnetic orders are tried wherever a moment survives, and the relaxation keeps the starting symmetry unless such an order lowers it. All this is at 0 K, for perfectly ordered crystals, without zero-point energy, spin–orbit coupling, a Hubbard U or long-range dispersion forces. VASP gives the energies, forces and stresses, and our own optimiser moves the atoms and the cell, with the stress corrected for the finite cutoff."}, "values": {"volume_Å3_per_atom": 25.39, "density_g_per_cm3": 5.89, "formation_energy_eV_per_atom": -2.3, "cohesive_energy_eV_per_atom": 5.62, "band_gap_eV": 2.29, "least_direct_gap_eV": 2.36, "magnetic_order": "none"}, "structure": {"cell": {"a": 15.302, "b": 13.394, "c": 18.831}, "sites": [["Cs", "8f", 0, 0.0902, 0.0928], ["Lu", "8c", 0.25, 0.25, 0], ["Lu", "8d", 0.377, 0, 0], ["Lu", "8f", 0, 0.0964, 0.6756], ["Lu", "16g", 0.1272, 0.1743, 0.3266], ["Lu", "16g", 0.2436, 0.0793, 0.8409], ["S", "8e", 0.25, 0.2634, 0.25], ["S", "8f", 0, 0.0734, 0.4091], ["S", "8f", 0, 0.2385, 0.2472], ["S", "16g", 0.1268, 0.1602, 0.5825], ["S", "16g", 0.1292, 0.1733, 0.9161], ["S", "16g", 0.1297, 0.0023, 0.7448], ["S", "16g", 0.2432, 0.0861, 0.4177]], "relaxed_in": "r²SCAN", "starting_structure": "a measured one from the Crystallography Open Database", "before_relaxation": {"space_group": "Cmce", "cell": {"a": 15.228, "b": 13.357, "c": 18.777}, "sites": [["Cs", "8f", 0, 0.0896, 0.0911], ["Lu", "8c", 0.25, 0.25, 0], ["Lu", "8d", 0.3768, 0, 0], ["Lu", "8f", 0, 0.0969, 0.6758], ["Lu", "16g", 0.1271, 0.1743, 0.3265], ["Lu", "16g", 0.2432, 0.0795, 0.8411], ["S", "8e", 0.25, 0.2638, 0.25], ["S", "8f", 0, 0.0742, 0.4089], ["S", "8f", 0, 0.2363, 0.246], ["S", "16g", 0.1264, 0.1603, 0.5821], ["S", "16g", 0.1277, 0.1727, 0.9165], ["S", "16g", 0.1295, 0.0023, 0.7449], ["S", "16g", 0.2438, 0.0862, 0.4177]]}}, "measured": ["Measured at an unlisted temperature: a = 15.228 Å, b = 13.357 Å and c = 18.777 Å (Lin et al., Inorganic Chemistry, 2012; COD 4328906). The relaxed volume is 1.1% larger. In the measured cell, the relaxed fractional coordinates put every atom within 0.04 Å of its measured place."], "notes_on_the_results": {"notes": ["Relaxed CsLu₇S₁₁: space group Cmce, 76 atoms in the primitive cell, 25.39 Å³ per atom, 5.89 g/cm³", "Neighbours: Cs has 11 S at 3.52 to 4.05 Å. Lu1, Lu2, Lu4 and Lu5 have 6 S at 2.58 to 2.83 Å [LuS₆ octahedron, angles 82 to 99°]. Lu3 has 6 S at 2.59 to 2.78 Å [LuS₆ octahedron, angles 84 to 98°]. S1 has 4 Lu (2 at 2.65 and 2 at 2.72 Å). S2 has 5 Lu (2 at 2.73, 1 at 2.78 and 2 at 2.83 Å). S3 has 3 Lu (1 at 2.59 and 2 at 2.60 Å) and 1 Cs at 3.52 Å. S4 and S6 have 4 Lu at 2.65 to 2.75 Å and 1 Cs at 3.85 to 3.87 Å. S5 has 3 Lu (1 at 2.58, 1 at 2.64 and 1 at 2.65 Å) and 2 Cs at 4.03 and 4.05 Å. S7 has 4 Lu at 2.65 to 2.74 Å and 1 Cs at 3.94 Å. The shortest Lu–Lu distance is 3.43 Å.", "Formation energy: −2.300 eV per atom, from bcc Cs (space group Im-3m), hcp Lu (space group P6_3/mmc, ferromagnetic in r²SCAN, unlike the real metal; the moments lower it by about 25 meV per atom) and orthorhombic S₈ (space group Fddd).", "Magnetism: no moments survive from a start with parallel spins.", "Band gap (r²SCAN): 2.29 eV, indirect, from Γ to the zone-boundary point k = (1, 0, 0). The least direct gap is 2.36 eV, at the zone-boundary point k = (1, 0, 0). Here k is in the reciprocal axes of the conventional cell."]}, "run_times": {"this_calculation": ["The learned potential PET-MAD, first guess at the structure, which DFT may not use (76 atoms): 10 s on 4 vCPUs (Intel Xeon).", "VASP, r²SCAN single point, 2 runs (76 atoms): 49 min (4 k-points, spin-polarised, light settings) and 1.8 h (16 k-points) on 16 vCPUs.", "The learned potential PET-OMat, finite-difference Hessian to precondition DFT's relaxation (76 atoms): 22 s on 4 vCPUs (AMD EPYC).", "VASP, r²SCAN relaxation (76 atoms, 4 k-points, 3 steps): 61 min on 32 vCPUs (Intel Xeon).", "VASP, r²SCAN single point with band energies (76 atoms, 8 k-points, bands at 20 k-points): 3.9 h on 32 vCPUs (AMD EPYC).", "Together these used 198 vCPU-hours."]}}